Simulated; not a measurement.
{"title": "A matched pair for the selective deposition of In₂O₃: InCp, with BuSH as the inhibitor, on TiN(100) and on SiO₂", "precursor": "InCp [(cyclopentadienyl)indium]", "inhibitor": "BuSH [butanethiol]", "co-reactant": "H₂O [water]", "series": ["Selective deposition: each precursor, after BuSH [butanethiol], on two surfaces. The first is bare TiN(100), and the second is amorphous SiO₂ with 4.1 OH per nm²"], "method": "Plane-wave PAW DFT, on periodic slabs. Learned potentials quenched any glass and proposed the poses and paths, and r²SCAN+rVV10 refined the lowest, so it gives the structures, bond lengths and charges. The other functionals' energies are single points on those structures, with hybrids only where the slab has a gap. A lower pose or path may exist, and only a few sorts of first reaction were searched. On a layer those were up to three sorts at what is left of the surface, and one attack on the inhibitor.", "known_errors": "Such calculations failed our test of whether they predict a measured selectivity. A kinetic rule, which we fixed beforehand, turned their energies into a call of growth on one surface, on the other, or with no selectivity. It was right for 22 of 50 published cases (44%), where always saying “no selectivity” is right for 25. Of the 25 selective cases it got 6 and had 3 backwards, and it called 9 of the other 25 selective. Where all the functionals agreed it was right for 19 of 38. On 24 further cases it got 11, as does that same guess. This tests the slabs, the energies and that rule together, and says nothing of any one energy's accuracy. The simpler comparisons of rates that are given here weren't tested themselves, and neither they nor the methods' agreement should be read as a forecast of whether or where a film grows. Each surface is one small, ideal patch, which is taken to stay as it is. A rate is that of the most reactive site that was found, however scarce, so a face with few such sites can seem as reactive as one with many. Steps, grain boundaries, dirt, later reactions, the precursor's decomposition in the gas and the growth of nuclei are left out, so a ratio of first steps' rates isn't a film's selectivity. This method's transition states missed our check against measurements: r²SCAN+rVV10 put 18 of 19, mostly of small molecules on silicon and metals, lower against the gas than experiments do, and was off by 0.38 eV on average (76% of their mean size, or 3.7 decades in a rate at 250 °C), and rev-vdW-DF2 by 0.30 eV (59%). A second check judged r²SCAN+rVV10's mean errors by pass marks that we fixed beforehand. Its measurements are mostly of small molecules, and its desorptions mostly of weakly bound ones, near 200 K. The 55 free-energy barriers to desorption from metals were 22% off, mostly too high, which passes, but is no better than guessing one value for all (rev-vdW-DF2 was 30% off, mostly too low, and misses). Without Au and Ag r²SCAN+rVV10's error is 32%, which would miss. The 31 on bare oxides and graphite were 18% off, which passes (rev-vdW-DF2 was 29% off, and misses). The 20 prefactors of desorption were 1.5 decades off, mostly too high, which only just passes, but is no better than guessing one value for all. The 16 free-energy barriers to a first reaction on metals were 26% off, mostly too low, which misses (rev-vdW-DF2 was 26% off, mostly too low, and misses). The 14 free-energy barriers to a layer's decomposition on metals were 51% off, mostly too high, which misses, and is no better than guessing one value for all (rev-vdW-DF2 was 50% off, and misses). The worst was four times too high, in a perfect layer that left its fragments no free site, and 3 more layers gave no value. The 10 chances that a precursor reacts at a collision were 4.2 decades off, too high in 8, which misses, and is no better than guessing one value for all (rev-vdW-DF2 was 4.0 decades off, too high in 8, and misses). About half of those references are our estimates from the dose that saturates a face, whereas the calculation is for its best site. The 12 chances that H₂ or CH₄ reacts at a collision with a metal were 1.6 decades off, too high in 12, which passes (rev-vdW-DF2 was 1.0 decades off, too high in 10, and passes). The 43 full layers' densities were 27% off, which misses. On metals the outcome was right for 42 of 43 molecules that react on heating, and 18 of 27 that leave whole, which misses. Another 5 of its slowest cases hadn't ended. No rate was checked for a precursor of Mo, Ru or Hf, on a native oxide, or for any precursor on a layer. The SiO₂ slab isn't in its lowest form. The values here count from the slab as it was prepared, unless they say otherwise.", "definitions": "Energies are electronic ones, in eV, with no zero-point term. A binding energy, a top and a reaction energy count from the surface and the molecule apart, and are negative where they lie lower. A reaction's top is its highest saddle, or what stands in for one, and its products may lie higher still. Its barrier is that top above the whole molecule's bound state, as it's given. No barrier was searched between that state and the gas or a path's start, so the desorption barrier is taken as the binding's size. A reaction's values are those of the site where its path was followed, and its product may lie lower at another. A table of the fastest reaction's rates takes each method's own fastest at each temperature. But on a layer each reaction's way in from the gas was followed too, and gives the top where it's the harder step. A layer's loss counts from the intact layer, with any co-reactant apart. It's that of one of the better-held molecules, so a weaker one may go sooner, and the last ones later. A method that has no value for it is given r²SCAN+rVV10's in the fates. Those and the uptakes are a freshly dosed layer's, before any co-reactant. A star marks what is bound to the surface, and ·H a molecule or ligand that has taken up a hydrogen.", "rates": {"about": "Rates are by transition-state theory, from each named method's energies on r²SCAN+rVV10's structures, with a value for each temperature. The spread is the range of the methods' logarithms. rev-vdW-DF2 and optB88-vdW are close kin, so their agreement shows little. Gases are ideal, with their translation, rigid rotation, symmetry number and spin. Calculated vibrations are r²SCAN+rVV10's harmonic ones, of the whole molecule and of the surface's light atoms that it engages. A small imaginary one counts as real, and any under 50 cm⁻¹ is raised to that. Estimated vibrations come from a rule of ours, which turns a gas's rigid motions into soft vibrations and is fitted to calculated ones, so their prefactors are only typical ones. On 919 calculated states, most of them outside that fit, it misses the free energy's thermal part by 12% on average (about 13-fold in a rate at 280 °C), and by far more with bulky ligands, so it's shifted to match a like calculated state where there is one. For a bulky precursor that is bonded or reacting on an insulator's layer, that shift instead comes from fits of ours to how tightly its structure is held, made on about 4,000 calculated states. With each face left out in turn, they miss those states' thermal part by 5% on average (about threefold in a rate at 250 °C). They're less sure in the most crowded states, and at a top that is no saddle. On a conductor's layer the same fits are used, and are less sure, since they were made on insulators. They're corrected there by half of their mean miss on the clean face, for that precursor or else for others. Every site is taken to cover 0.2 nm², to match the calculated one, to ignore its neighbours and to trap each molecule that strikes it while it's empty. Desorption follows from that by detailed balance. “At once” marks a constant over kT/h, about 10¹³ s⁻¹, where this theory fails and no spread is given. A reaction's rate is how fast an unreacted site is converted for good, if that were its only reaction. A product can fall back until its by-product leaves, or until a further step uses it up, which is assumed to take a second. Only the time that a site spends unreacted is counted, so a rate can exceed that step's. A layer's group that leaves as a molecule counts as lost only once it's in the gas. An H atom that splits off an arriving molecule on a metal is assumed not to return. The rate includes the wait for a molecule, so it can't exceed the collisions, and methods that all reach that limit may still differ on the barrier. Tunnelling, other conformers and a weakly bound molecule's free gliding are left out, so the spread isn't the whole error. These are single steps on an ideal face, and not rates of growth.", "celsius": [150, 250, 350], "pressures_Pa": {"precursor": 10, "inhibitor": 100, "co-reactant": 100}}, "surfaces": {"TiN(100)": {"is": "bare TiN(100)", "work_function_eV": {"r²SCAN+rVV10": 2.79}}, "SiO₂": {"is": "amorphous SiO₂ with 4.1 OH per nm²", "note": "This is one patch of 1.5 nm² of one glass, whose sites differ from each other and from other patches'. It has strained small rings, and hollows about 5 Å deep.", "its_form_here": "These are the values of another form of the surface, 0.02 eV below the prepared one in r²SCAN+rVV10, to which it relaxed once a molecule was taken off.", "slab's_band_edges_from_the_vacuum_eV": {"r²SCAN+rVV10": {"highest_filled": -7.92, "lowest_empty": -1.73}, "HSE06-D3(BJ)": {"highest_filled": -8.86, "lowest_empty": -1.55}}}}, "precursor_on_the_clean_surfaces": {"TiN(100)": {"cell": "1.16 nm², 104 atoms before the gas, 3×3 k-points and 510 eV", "doubts": ["Some of these results are doubtful; see the notes after them."], "whole_molecule": {"shortest_distances_Å": {"its C to the face's Ti": 2.96}, "bader_charge_of_the_bound_molecule_e": -0.02, "binding_energy_eV": {"r²SCAN+rVV10": -0.78, "rev-vdW-DF2": -0.66, "optB88-vdW": -0.79, "spread": "0.13 eV (17%)"}, "vibrations": "calculated", "desorption": {"log10_prefactor_per_second_at_250_C": 16.0, "log10_rate_constant_per_second": {"r²SCAN+rVV10": [8.0, 9.5, 10.5], "rev-vdW-DF2": [9.4, 10.7, 11.5], "optB88-vdW": [7.8, 9.4, 10.5], "spread": [1.6, 1.3, 1.0]}}}, "fastest_reaction_by_r²SCAN+rVV10_at_250_C": {"equation": "InCp → In* + C₅H₅*", "doubts": ["Its top is the highest structure on the lowest way through all that DFT's search calculated, and may be no true saddle.", "Some of these results are doubtful; see the notes after them."], "sort": "scission of its In–C₅H₅ bond", "lengths_at_its_top_Å": {"In–C, parting": 3.72}, "bader_charge_of_the_gas's_atoms_at_its_end_e": -0.62, "reaction_energy_eV": {"r²SCAN+rVV10": -1.28, "rev-vdW-DF2": -0.99, "optB88-vdW": -1.15, "spread": "0.29 eV (23%)"}, "vibrations": "calculated", "log10_prefactor_per_second_at_250_C": 12.3, "notes_on_the_results": {"doubts": ["An approximate top stands in for its transition state, so its rate is rough. By r²SCAN+rVV10 at 250 °C its product mostly falls back, so its rate rests on the assumed further step, and would be higher if that is quicker."]}}, "other_reactions": [{"equation": "InCp → C₅H₄In* + H*, by C–H scission, with the H going to the face's N", "r²SCAN+rVV10": {"reaction_energy_eV": 0.18}, "notes_on_the_results": {"doubts": ["At 250 °C its product mostly falls back."]}}, {"equation": "InCp → C₅H₄In* + H*, by C–H scission, on the face's metal atoms", "r²SCAN+rVV10": {"reaction_energy_eV": -0.07}}], "notes_on_the_results": {"doubts": ["The program warned of the electronic state or energy of the bound molecule (density in vacuum)."]}}}, "inhibitor_on_the_clean_surfaces": {"TiN(100)": {"cell": "1.16 nm², 104 atoms before the gas, 3×3 k-points and 510 eV", "whole_molecule": {"shortest_distances_Å": {"its S to the face's Ti": 2.68}, "bader_charge_of_the_bound_molecule_e": -0.04, "binding_energy_eV": {"r²SCAN+rVV10": -1.06, "rev-vdW-DF2": -0.93, "optB88-vdW": -1.07, "spread": "0.14 eV (13%)"}, "vibrations": "calculated", "desorption": {"log10_prefactor_per_second_at_250_C": 17.6, "log10_rate_constant_per_second": {"r²SCAN+rVV10": [6.0, 8.3, 9.8], "rev-vdW-DF2": [7.6, 9.6, 10.8], "optB88-vdW": [5.9, 8.2, 9.7], "spread": [1.7, 1.4, 1.1]}}}, "fastest_reaction_by_r²SCAN+rVV10_at_250_C": {"equation": "BuSH → SBu* + H*, by S–H scission, with the H going to the face's N", "doubts": ["Some of these results are doubtful; see the notes after them."], "sort": "scission of its S–H bond at the face's N", "lengths_at_its_top_Å": {"S–H, parting": 1.55, "H–N, forming": 1.45}, "bader_charge_of_the_gas's_atoms_at_its_end_e": -0.27, "vibrations": "calculated and estimated", "log10_prefactor_per_second_at_250_C": 13.4, "notes_on_the_results": {"doubts": ["By r²SCAN+rVV10 at 250 °C its H could return within a second, so its rate holds only if that H is carried off."]}}, "other_reactions": [{"equation": "BuSH → SBu* + H*, by S–H scission, on the face's metal atoms"}, {"equation": "BuSH → SH* + C₄H₉*"}]}, "SiO₂": {"cell": "1.45 nm², 101 atoms before the gas, 1×1 k-points and 540 eV", "whole_molecule": {"shortest_distances_Å": {"its S to the face's H": 2.17}, "bader_charge_of_the_bound_molecule_e": 0.09, "binding_energy_eV": {"r²SCAN+rVV10": -0.94, "rev-vdW-DF2": -0.9, "optB88-vdW": -1.14, "HSE06-D3(BJ)": -1.03, "ωB97M-V": -0.94, "spread": "0.24 eV (26%)"}, "vibrations": "calculated", "desorption": {"log10_prefactor_per_second_at_250_C": 17.4, "log10_rate_constant_per_second": {"r²SCAN+rVV10": [7.6, 9.5, 10.8], "rev-vdW-DF2": [8.1, 9.9, 11.1], "optB88-vdW": [5.2, 7.5, 9.1], "HSE06-D3(BJ)": [6.5, 8.6, 10.0], "ωB97M-V": [7.6, 9.5, 10.8], "spread": [2.9, 2.4, 2.0]}}}, "fastest_reaction_by_r²SCAN+rVV10_at_250_C": {"equation": "OH* + BuSH → SBu* + H₂O", "sort": "condensation of its S–H with the face's O–H group", "lengths_at_its_top_Å": {"S–H, parting": 1.68, "Si–O, parting": 1.74, "H–O, forming": 1.16, "Si–S, forming": 2.47}, "desorption_barrier_of_the_by_product_eV": {"r²SCAN+rVV10": 0.2, "rev-vdW-DF2": 0.06, "optB88-vdW": 0.13, "HSE06-D3(BJ)": 0.06, "ωB97M-V": 0.17, "spread": "0.14 eV (70%)"}, "vibrations": "calculated", "log10_prefactor_per_second_at_250_C": 11.9}, "other_reactions": [{"equation": "BuSH → SBu* + H*, by S–H scission, opening one of the face's Si–O bonds", "notes_on_the_results": {"doubts": ["At 250 °C its product mostly falls back.", "A path with a saddle 0.12 eV lower was passed over, for its poorer product or its other stages."]}}]}}, "inhibitor_layers": {"TiN(100)": {"form": "a layer of C₄H₉S from BuSH, held by S–Ti bonds (BuSH → C₄H₉S* + ½ H₂)", "doubts": ["Some of these results are doubtful; see the notes after them."], "molecules_in_the_cell": 10, "molecules_per_nm2": 5.6, "height_Å": 7.6, "bonds_to_the_face": {"S–Ti": {"for_each_molecule": 1.8, "mean_Å": 2.59}}, "share_of_the_face_hidden_from_above": 1.0, "widest_opening_from_above_Å": 0.1, "widest_opening_with_one_missing_Å": 0.3, "energy_of_adding_the_first_eV": {"r²SCAN+rVV10": -1.57, "rev-vdW-DF2": -1.33, "optB88-vdW": -1.49, "spread": "0.24 eV (15%)"}, "loss_by_heat": {"equation": "C₄H₉S* → C₄H₉* + S*", "doubts": ["Like thiolates on this face pass their alkyl to a neighbour's S, over far lower tops. No such path was calculated here, so the layer may go sooner than this.", "Some of these results are doubtful; see the notes after them."], "reaction_energy_eV": {"r²SCAN+rVV10": 2.25, "rev-vdW-DF2": 2.47, "optB88-vdW": 2.38, "spread": "0.22 eV (10%)"}, "vibrations": "calculated and estimated", "notes_on_the_results": {"doubts": ["By r²SCAN+rVV10 at 250 °C its product mostly falls back, so its rate of crossing is an upper limit on its decomposing by this path.", "A stretch of its way has no located saddle, and a higher one may lie there.", "In C₄H₉S* → C₄H₉* + S* nothing was followed to the gas. Its products lie where the path ended, which may be far above their lowest places. So the molecule may decompose nearly as fast as it crosses that top.", "The layer is crowded, in that its weakest molecule gains up to 0.6 eV less than a lone one in r²SCAN+rVV10. Any one molecule's loss can relieve that, so a fast loss may only thin the layer."]}}, "loss_by_H₂O": {"equation": "C₄H₉S* + H₂O → BuSH + OH*", "doubts": ["Some of these results are doubtful; see the notes after them."], "reaction_energy_with_the_by_product_in_the_gas_eV": {"r²SCAN+rVV10": 0.36, "rev-vdW-DF2": 0.4, "optB88-vdW": 0.53, "spread": "0.17 eV (47%)"}, "vibrations": "calculated", "log10_rate_per_molecule_per_second": {"r²SCAN+rVV10": [4.9], "rev-vdW-DF2": [4.6, 4.9, 4.6], "optB88-vdW": [3.1, 4.0, 4.5]}, "notes_on_the_results": {"doubts": ["This is of H₂O's binding. The face has rearranged under the bound molecule, in that 1 of its Ti–S bonds parted. The binding includes that, and no barrier to it was searched for.", "The layer is crowded, in that its weakest molecule gains up to 0.6 eV less than a lone one in r²SCAN+rVV10. Any one molecule's loss can relieve that, so a fast loss may only thin the layer."]}}, "notes_on_the_results": {"doubts": ["The program warned of the cell with 8 molecules (density in vacuum).", "The program warned of the cell with 10 molecules (density in vacuum).", "The program warned of the cell with 11 molecules (density in vacuum)."]}}, "SiO₂": {"form": "a layer of C₄H₉S from BuSH, held by S–Si bonds, in place of some of the face's OH (BuSH + OH* → C₄H₉S* + H₂O)", "molecules_in_the_cell": 5, "molecules_per_nm2": 3.4, "height_Å": 3.5, "bonds_to_the_face": {"S–Si": {"for_each_molecule": 1.0, "mean_Å": 2.11}}, "share_of_the_face_hidden_from_above": 0.94, "widest_opening_from_above_Å": 1.6, "widest_opening_with_one_missing_Å": 2.4, "face's_protons_left_in_the_cell": {"O–H": 1}, "energy_of_adding_the_first_eV": {"r²SCAN+rVV10": 0.24, "rev-vdW-DF2": 0.19, "optB88-vdW": 0.06, "HSE06-D3(BJ)": 0.06, "ωB97M-V": 0.2, "spread": "0.18 eV (75%)"}, "notes_on_the_results": {"doubts": ["By r²SCAN+rVV10 this form wouldn't be taken up in 100 s at 100 Pa and then stay for a second, between 100 and 300 °C, so the layer may not form.", "At 200 °C, with the inhibitor at 100 Pa and what it gives off at 0.1 Pa, this layer's free energy is about 1.7 eV a cell above that of the clean face, by r²SCAN+rVV10 and a lone molecule's thermal terms. So it would fill only with more of the inhibitor, or less of that gas."]}}}, "precursor_on_a_full_layer": {"TiN(100)": {"cell": "1.78 nm², with 300 atoms in the slab and its layer, 2×2 k-points and a cutoff of 510 eV", "not_searched": ["The clean face's reaction InCp → C₅H₄In* + H*, by C–H scission, on the face's metal atoms wasn't searched here.", "The clean face's reaction InCp → C₅H₄In* + H*, by C–H scission, with the H going to the face's N wasn't searched here.", "The products of scission of its In–C₅H₅ bond didn't keep their bonds as DFT relaxed them."], "whole_molecule": {"shortest_distances_Å": {"its C to an inhibitor's H": 2.82}, "height_of_its_In_above_the_undisturbed_layer's_highest_heavy_atom_Å": 5.2, "bader_charge_of_the_bound_molecule_e": 0.01, "binding_energy_eV": {"r²SCAN+rVV10": -0.27, "rev-vdW-DF2": -0.24, "optB88-vdW": -0.35, "spread": "0.11 eV (41%)"}, "vibrations": "estimated", "desorption": {"log10_rate_constant_per_second": {"r²SCAN+rVV10": ["at once", "at once", "at once"], "rev-vdW-DF2": ["at once", "at once", "at once"], "optB88-vdW": ["at once", "at once", "at once"]}}}, "notes_on_the_results": {"doubts": ["The search met a form of the layer that lies 0.61 eV below the one that it was given, and its energies count from that."]}}, "SiO₂": "It wasn't calculated, since this layer isn't shown to stay at any of these temperatures, by any of the methods."}, "precursor_on_a_layer_with_one_molecule_missing": {"TiN(100)": {"cell": "1.78 nm², with 286 atoms in the slab and its layer, 2×2 k-points and a cutoff of 510 eV", "not_searched": ["The clean face's reaction InCp → C₅H₄In* + H*, by C–H scission, on the face's metal atoms wasn't searched here.", "The clean face's reaction InCp → C₅H₄In* + H*, by C–H scission, with the H going to the face's N wasn't searched here.", "The products of scission of its In–C₅H₅ bond didn't keep their bonds as DFT relaxed them."], "whole_molecule": {"shortest_distances_Å": {"its H to an inhibitor's H": 2.32}, "height_of_its_In_above_the_undisturbed_layer's_highest_heavy_atom_Å": 3.6, "bader_charge_of_the_bound_molecule_e": 0.01, "binding_energy_eV": {"r²SCAN+rVV10": -0.38, "rev-vdW-DF2": -0.34, "optB88-vdW": -0.51, "spread": "0.17 eV (45%)"}, "vibrations": "estimated", "desorption": {"log10_rate_constant_per_second": {"r²SCAN+rVV10": [12.9, "at once", "at once"], "rev-vdW-DF2": ["at once", "at once", "at once"], "optB88-vdW": [11.4, 12.3, 12.9]}}}, "notes_on_the_results": {"doubts": ["The search met a form of the layer that lies 0.19 eV below the one that it was given, and its energies count from that."]}}, "SiO₂": "It wasn't calculated, since this layer isn't shown to stay at any of these temperatures, by any of the methods."}, "comparison": {"about": "These are calculated steps on ideal slabs, and no forecast of whether or where a film grows, even where the methods agree. A rule that we built on such steps called 22 of 50 published cases of selective deposition rightly (44%), where always saying “no selectivity” gets 25. What follows comes from the same states as the rates above. The precursor's uptake is how often an empty site gains it for at least a second. Where the bound molecule stays that long, every collision is assumed to count, less any that a calculated saddle before that state turns back. Otherwise it's the collisions times the chance of its likeliest reaction that leaves its central atom there. It has a range where a product can fall back or carry that atom off, or where the whole molecule, if it ignored its neighbours, would fill most sites but leaves within a second, as the further step that uses that state up takes a second or no time. Where r²SCAN+rVV10 has a by-product leave within that second, its calculated exit is the further step, and gives no range. By our own criterion the inhibitor stays where a lone molecule takes the layer's form within 100 s at 100 Pa, and then can't return to the gas within a second. A form that loses an H to a metal, or an acidic one to a bare metallic nitride's N or a metal's adsorbed O (whose hop to the metal is assumed), stays instead unless it's over 0.2 eV uphill in free energy, with that H adsorbed or gone as H₂ at 0.1 Pa, and always where we lack the H's energy. The layer is then taken to be complete, unless heat removes one of its molecules, or takes one over the top of a scission on a metal (other than a β hydrogen's), within a second, which may only thin it, and the precursor then has no rate. Nor has it where a form that wouldn't last crosses such a top, or loses one of two fragments other than H, sooner than it returns to the gas. Otherwise, where no form stays the surface is taken to be clean, though a few molecules may still break there, and where only another form does, whose layer wasn't calculated, the precursor has no rate. A layer is full by our own cut-off on what a further molecule gains, and a missing molecule's site is as it was before the inhibitor came. Further bonds, cross-links and reactions of a molecule's leftover ligands are left out, and only a few sorts of loss were searched. A form that has given off a by-product is assumed not to return, though on a hydroxylated oxide it might, by taking a neighbouring OH's proton.", "the_inhibitor's_fate": {"TiN(100)": {"note": "These leave out a possible way of decomposing, which wasn't searched.", "r²SCAN+rVV10": ["stays", "stays", "stays"], "rev-vdW-DF2": ["stays", "stays", "stays"], "optB88-vdW": ["stays", "stays", "stays"]}, "SiO₂": {"r²SCAN+rVV10": ["reacts too slowly to stay", "reacts too slowly to stay", "reacts too slowly to stay"], "rev-vdW-DF2": ["reacts too slowly to stay", "reacts too slowly to stay", "reacts too slowly to stay"], "optB88-vdW": ["reacts too slowly to stay", "reacts too slowly to stay", "reacts too slowly to stay"], "HSE06-D3(BJ)": ["reacts too slowly to stay", "reacts too slowly to stay", "reacts too slowly to stay"], "ωB97M-V": ["reacts too slowly to stay", "reacts too slowly to stay", "reacts too slowly to stay"]}}, "log10_of_the_precursor's_uptake_on_TiN(100)_over_that_on_SiO₂": {"without the inhibitor": {"r²SCAN+rVV10": ["0.8 to 2.7", "-1.9 to 2.6", "-3.7 to 2.2"], "rev-vdW-DF2": ["-2.3 to 1.4", "-4.4 to 1.0", "-5.8 to 0.7"], "optB88-vdW": ["-2.9 to 0.3", "-4.9 to 0.3", "-6.3 to 0.1"], "spread": [3.7, 3.0, 2.6]}}, "at_250_C": {"the inhibitor": "By r²SCAN+rVV10, on TiN(100) the inhibitor stays, and on SiO₂ it reacts too slowly to stay. On TiN(100) the layer's form lasts only if the H that it loses is carried off. On TiN(100) H₂O removes a better-held molecule of the layer in about 10^-5 s (C₄H₉S* + H₂O → BuSH + OH*, +0.4 eV), which may only thin it, as it's crowded. What that leaves can differ from the calculated gap. On TiN(100) the layer may decompose far sooner than calculated, by a scission that wasn't searched.", "without the inhibitor": "By r²SCAN+rVV10, on TiN(100) the precursor is taken up by reacting (InCp → In* + C₅H₅*), at very roughly 10^0 s⁻¹, or at very roughly 10^4 s⁻¹ if that product, which can fall back, is used up at once. On TiN(100) the top is approximate, so the rate is rough. On SiO₂ the precursor is taken up by reacting (O–H* + InCp → O–In* + CpH), at about 10^1 s⁻¹. Its calculated uptake is left undecided between the two by all 3 methods."}}, "run_times": {"about": "Measured hours of all the calculations that this pair draws on, most of which other records share. A card is a GPU.", "programs": ["dft", "dft", "PET-MAD-S 1.6.0", "simple-dftd3 1.7"], "r²SCAN+rVV10": {"core_hours": 1977.41}, "rev-vdW-DF2": {"core_hours": 161.32}, "optB88-vdW": {"core_hours": 187.62}, "HSE06-D3(BJ)": {"core_hours": 5.89, "card_hours": 0.09}, "ωB97M-V": {"core_hours": 15.46, "card_hours": 0.16}, "searches, and other runs": {"core_hours": 978.85, "card_hours": 0.22}}}